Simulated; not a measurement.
{"formula": "K2Cr2HAsO10", "space_group": "P3_2", "property": "spin–orbit splittings at the band edges", "method": {"name": "r²SCAN with spin–orbit coupling", "program": "dft", "known_error": "In our tests on 11 semiconductors with no atom heavier than tellurium, r²SCAN's split-off energies were typically 5% under the measured ones (in Carrier and Wei, arXiv:cond-mat/0403409), while its gaps are usually too narrow, and its spin splittings have had only one test against measurement (Sakano et al., arXiv:1205.3005)."}, "notes": ["The bands, and so the gap, were made self-consistent with spin–orbit coupling, with no atom moved.", "The remaining notes are on the crystal's structure and ground state.", "In a chromate or an alkali metal's vanadate, the gap in r²SCAN can be too wide, as four were by 15 to 23% in our tests."], "values": {"r²SCAN_gap_without_the_coupling_eV": 3.12, "r²SCAN_gap_with_the_coupling_eV": 3.12, "valence_top_at": "M", "conduction_bottom_at": "Γ", "valence_spin_splitting_meV": 0, "valence_spin_splitting_coefficient_α_eV_Å": "under 0.05", "conduction_spin_splitting_meV": 0, "conduction_spin_splitting_coefficient_α_eV_Å": "under 0.05"}, "structure": {"cell": {"a": 7.715, "c": 14.454}, "sites": [["K", "3a", 0.0018, 0.3888, 0], ["K", "3a", 0.461, 0.0093, 0.8278], ["Cr", "3a", 0.0093, 0.4259, 0.7577], ["Cr", "3a", 0.4295, 0.014, 0.5737], ["H", "3a", 0.0354, 0.0568, 0.4507], ["As", "3a", 0.0214, 0.8841, 0.9783], ["O", "3a", 0.0587, 0.0337, 0.3834], ["O", "3a", 0.0881, 0.5962, 0.3131], ["O", "3a", 0.1105, 0.0029, 0.8809], ["O", "3a", 0.1435, 0.6185, 0.8205], ["O", "3a", 0.177, 0.3595, 0.6987], ["O", "3a", 0.1499, 0.3901, 0.184], ["O", "3a", 0.352, 0.1669, 0.6387], ["O", "3a", 0.3802, 0.1373, 0.1558], ["O", "3a", 0.531, 0.4165, 0.3479], ["O", "3a", 0.554, 0.3994, 0.8356]], "relaxed_in": "r²SCAN", "starting_structure": "a measured one from the Crystallography Open Database"}, "ground_state": {"method": "r²SCAN", "program": "dft", "energy_above_hull_meV_per_atom": 7, "magnetic_order": "none"}, "notes_on_the_results": {"notes": ["Without the coupling, neither edge is a threefold level that lies clear of the other bands, so no split-off energy is given.", "Spins at the valence edge: the band's two branches lie within 1 meV of each other. Near M they have no splitting that is linear in k, or one with a coefficient under 0.05 eV Å.", "Spins at the conduction edge: the band's two branches lie within 1 meV of each other. Near Γ they have no splitting that is linear in k, or one with a coefficient under 0.05 eV Å. The fit gives about 0.014, which is too small to be resolved here."]}, "run_times": {"this_property": ["r²SCAN+SOC single point with band energies (48 atoms, 18 k-points, with a search for the band edges over many further k-points): 3.2 min on 16 vCPUs (AMD EPYC)."]}}